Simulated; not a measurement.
{"formula": "Cs3SiF7", "space_group": "P4/mbm", "property": "band gap", "method": {"name": "HSE06, without phonons or spin–orbit coupling, but for the values that name the coupling", "program": "dft"}, "structure": {"cell": {"a": 8.256, "c": 6.175}, "sites": [["Cs", "2a", 0, 0, 0], ["Cs", "4h", 0.1935, 0.6935, 0.5], ["Si", "2d", 0, 0.5, 0], ["F", "2b", 0, 0, 0.5], ["F", "4g", 0.1452, 0.6452, 0], ["F", "8k", 0.3973, 0.8973, 0.1953]], "relaxed_in": "r²SCAN", "starting_structure": "a measured one from the Crystallography Open Database"}, "values": {"band_gap_eV": 7.89, "gap_type": "direct", "valence_top_at": "Γ", "conduction_bottom_at": "Γ", "least_direct_gap_eV": 7.89, "band_gap_with_spin_orbit_eV": 7.88}, "ground_state": {"method": "r²SCAN", "program": "dft", "energy_above_hull_meV_per_atom": 0, "band_gap_eV": 6.76, "magnetic_order": "none"}, "notes_on_the_results": {"notes": ["The gap with spin–orbit coupling is HSE06's, less the 0.01 eV that the coupling takes from the gap in r²SCAN on this structure."], "on_the_method": {"known_error": "In our tests on 19 halides to which it gave over 6 eV, HSE06 was 2 eV narrower than the measured gap on average."}}, "run_times": {"this_property": ["HSE06 single point with band energies (22 atoms, 3×3×3 k-mesh, bands at 5 k-points): 28 s on 16 vCPUs (AMD EPYC).", "r²SCAN+SOC single point with band energies (22 atoms, 24 k-points, with a search for the band edges over many further k-points): 18 s on 16 vCPUs (AMD EPYC).", "Together these used 12 vCPU-minutes.", "Of these, the runs added for a study of the band edges with spin–orbit coupling (methods run: r²SCAN+SOC) used 4.8 vCPU-minutes.", "A calculation may also rest on runs that weren't added for it."]}}